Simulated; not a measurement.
{"formula": "Y4PTeS2", "space_group": "P2/m", "property": "optical response and colour of a metal", "method": {"name": "r²SCAN", "program": "dft", "known_error": "In our tests on 21 metals, its reflectance near 633 nm missed the measured one by 4 percentage points in the median, but by 19 to 28 in copper, TiN and AuAl₂, and in an earlier test by 38 in VN."}, "notes": ["The spectrum is that of independent particles, without local fields or spin–orbit coupling. The free electrons' damping isn't calculated, but taken as 0.1 eV. The transitions between bands are smeared by 0.1 eV, and their lifetimes, which would smooth peaks and dips, are left out.", "A reflectance is a flat surface's at normal incidence, and the colour is that of its mirror reflection in daylight. They and ε are means over polarisations. The film is free-standing and has that mean ε, and the sunlight is AM1.5G. The sphere is far smaller than the wavelength, and a value for a range is a mean over photon energy. The dip is the lowest clear local minimum from 390 to 750 nm, and its place is only rough.", "The lowest plasmon is taken as the first energy at which ε₁ rises through zero with an ε₂ under 2, or under 5 if that zero is sharp. The strongest peak of energy loss can lie far higher."], "values": {"unscreened_plasma_energy_of_free_electrons_eV": 3.67, "least_unscreened_plasma_energy_over_polarisations_eV": 2.77, "polarisation_of_plasmon_and_onset": "in the direction in which the crystal conducts best", "lowest_plasmon_eV": 2.13, "interband_onset_eV": null, "width_of_clear_window_above_plasmon_eV": 0.0, "reflectance_percent": {"450 nm": 21, "550 nm": 22, "633 nm": 44, "650 nm": 48}, "permittivity_at_633_nm": {"ε1": -1.3, "ε2": 5.5}, "dip_in_reflectance": {"wavelength_nm": 470, "reflectance_percent": 20}, "interband_ε2": {"0.5 eV": 48, "0.75 eV": 16, "1 eV": 8.6, "1.25 eV": 9.2, "1.5 eV": 12, "2 eV": 5.1, "3 eV": 4.0, "5 eV": 7.6}, "plasmonic_quality_−ε1/ε2_at_633_nm": 0.24, "colour_CIELAB": {"L*": 58, "a*": 18, "b*": 10, "C*": 20}, "sunlight_absorbed_by_an_opaque_piece_percent": 52, "daylight_through_a_10_nm_film_percent": 64, "width_of_hyperbolic_range_eV": 0.35, "absorption_of_a_small_sphere_in_water_um2_per_um3": {"400 to 700 nm": 25, "700 to 1350 nm": 12}, "mean_interband_ε2_from_800_to_2500_nm": 15}, "structure": {"cell": {"a": 6.961, "b": 4.027, "c": 7.135, "beta": 109.1}, "sites": [["Y", "2m", 0.2724, 0, 0.7845], ["Y", "2n", 0.253, 0.5, 0.2274], ["P", "1a", 0, 0, 0], ["Te", "1f", 0, 0.5, 0.5], ["S", "1e", 0.5, 0.5, 0], ["S", "1g", 0.5, 0, 0.5]], "relaxed_in": "r²SCAN", "starting_structure": "a calculated one from the Alexandria database"}, "ground_state": {"method": "r²SCAN", "program": "dft", "energy_above_hull_meV_per_atom": 60, "magnetic_order": "none"}, "notes_on_the_results": {"notes": ["The free electrons' plasma energy is 3.67 eV (4.0 along b, 4.0 at 5° from a and 2.8 nearly perpendicular to the ab plane). The plasmon is given for light polarised in the direction in which the crystal conducts best. With the transitions between bands, the lowest plasmon lies at 2.13 eV, where that polarisation's ε₁ rises through zero and ε₂, with the free electrons' part, is 2.2. With such a loss a zero counts only if its width is under a fifth of its energy, and this one's width is 0.41 eV.", "Up to 8 eV, the mean ε₂ of the transitions between bands has local peaks of 12 at 1.5 eV and 8.0 at 5.7 eV. For light polarised in the direction in which the crystal conducts best, the ε₂ of the transitions between bands is already over 1 at 0.3 eV, the lowest energy that is looked at, so no onset is given. It is over 1 at the plasmon, so no clear window, in which it would stay under 1, opens there.", "Between 0.5 and 5 eV, a small sphere of it in water absorbs with its most prominent peak at 1.90 eV, where its cross-section for each volume is 45 μm² per μm³ and ε is −2.6 + 3.0i for the polarisation that absorbs most. The sphere's plasmon needs ε₁ near −3.5 and a small ε₂.", "From 0.87 eV to 1.22 eV the crystal is hyperbolic: ε₁ is negative for one polarisation and positive for another, and in both larger in size than ε₂. The loss matters least at 1.00 eV, where ε is −24 + 9.2i along b and 12 + 5.2i perpendicular to the ab plane. Its lower end is set by the positive ε₁, and just beyond it ε is 4.4 + 4.6i perpendicular to the ab plane. Its upper end is set by the positive ε₁, and just beyond it ε is 15 + 15i perpendicular to the ab plane."]}, "run_times": {"this_property": ["r²SCAN single point with independent-particle optics (8 atoms, 320 k-points, 160-point k-mesh for the optics, 113 bands, k·p interpolation between the k-points): 63 s on 4 vCPUs (AMD EPYC)."]}}